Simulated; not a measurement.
{"formula": "PaPu2ZrN4", "space_group": "P2/m", "property": "relaxed structure and formation energy", "method": {"name": "r²SCAN", "program": "dft", "known_error": "On compounds of Pa to Cm in our tests, with or without rVV10, it missed over 50 measured formation enthalpies by 0.07 to 0.08 eV per atom and 147 volumes by 2.2% on average."}, "notes": ["A learned potential took the relaxation's first steps, and DFT finished it. No distortion of lower symmetry was looked for, except any that an order of spins or orbitals brings, so the crystal may be unstable against one.", "The values with spin–orbit coupling rest on a further run, with no atom moved and the spins started along c. All the others leave it out. With Pa to Cm we haven't tested the coupling's effect on the formation energy against measurement, and it can differ much between functionals and between programs.", "The hull is built from a list of measured and predicted phases of these elements, in the same method. Most of those were relaxed by a learned potential and then loosely by DFT, which in a few left the potential's cell as it was.", "In our tests the cohesive energies of 22 transition metals missed by 0.4 eV per atom on average, and a compound carries its elements' errors in proportion.", "In our tests the cohesive energies of Th to Cm missed by up to 1 eV per atom.", "The density takes Pu's mass number as 244.", "The states at the Fermi level are averaged over about 0.1 eV.", "A label such as Pu1 counts that element's sites, in the structure's order.", "Our list of phases has no other structure of this formula, so none was compared.", "Few compounds of Pa have been made, so a missing competing phase is likelier than usual.", "A partly filled 5f shell has several states in r²SCAN, and a calculation can end in one that is up to 0.1 eV per atom above the lowest, with another gap and another ranking of the magnetic orders. In our tests, r²SCAN's volumes for metals with moments on plutonium ran from 6% too small to 10% too large.", "The moments on plutonium are the spins alone, without the orbital moment, which opposes the spin and is usually as large or larger. The real moments on plutonium, and their order, may be quite different, and in many such metals they vanish. With five 5f electrons plutonium's real moment is about 1 μB at most, and with six it is zero, so a larger spin here doesn't mean a larger real moment.", "Protactinium and plutonium have no stable isotopes, so this crystal is radioactive.", "DFT can miss strong correlation in the 5f bands of protactinium and plutonium, so the real states at the Fermi level may be quite different.", "r²SCAN can give a metal moments that are too large, or that the real one lacks, and can choose the wrong order."], "values": {"formation_energy_eV_per_atom": -1.784, "energy_above_hull_meV_per_atom": 5, "cohesive_energy_eV_per_atom": 6.5, "band_gap_eV": 0.0, "states_at_fermi_level_per_eV_per_atom": 0.33, "unenhanced_sommerfeld_coefficient_mJ_per_K2_per_mol_of_atoms": 0.77, "density_g_per_cm3": 12.5, "volume_Å3_per_atom": 14.39, "magnetic_order": "antiferromagnetic", "kind_of_order_is_decided_in_this_method": true, "net_moment_μB_per_formula_unit": 0.0, "formation_energy_with_spin_orbit_eV_per_atom": -1.793, "band_gap_with_spin_orbit_eV": 0.0, "states_at_fermi_level_with_spin_orbit_per_eV_per_atom": 0.33, "dimensions_of_bonding": 3, "is_polar": false, "nearest_neighbours_Å": {"Zr–N": 2.27, "Pa–N": 2.36, "Pu–N": 2.5}, "neighbours": {"Pa": "6 N (2 at 2.36 and 4 at 2.38 Å), 2 Pa at 3.42 Å, 4 Zr at 3.42 Å and 6 Pu (4 at 3.45 and 2 at 3.47 Å) [PaN₆ octahedron, angles 84 to 96°]", "Pu1": "6 N (4 at 2.56 and 2 at 2.58 Å), 6 Pu at 3.42 Å, 4 Pa at 3.45 Å and 2 Zr at 3.47 Å [PuN₆ octahedron, angles 84 to 96°]", "Pu2": "6 N (2 at 2.50 and 4 at 2.51 Å), 6 Pu at 3.42 Å, 4 Zr at 3.45 Å and 2 Pa at 3.47 Å [PuN₆ octahedron, angles 83 to 97°]", "Zr": "6 N (2 at 2.27 and 4 at 2.32 Å), 2 Zr at 3.42 Å, 4 Pa at 3.42 Å and 6 Pu (4 at 3.45 and 2 at 3.47 Å) [ZrN₆ octahedron, angles 85 to 95°]", "N1": "2 Zr at 2.32 Å, 1 Pa at 2.36 Å and 3 Pu (1 at 2.50 and 2 at 2.56 Å)", "N2": "1 Zr at 2.27 Å, 2 Pa at 2.38 Å and 3 Pu (2 at 2.51 and 1 at 2.58 Å)"}, "lowest_mixture_of_other_formulas": [{"formula": "PaPuN2", "space_group": "R-3m", "share_of_atoms": 0.5, "formation_energy_eV_per_atom": -1.732, "structure_is_by_analogy": true}, {"formula": "PuZrN2", "space_group": "R-3m", "share_of_atoms": 0.5, "formation_energy_eV_per_atom": -1.845, "structure_is_by_analogy": true}], "energy_above_that_mixture_meV_per_atom": 5}, "structure": {"cell": {"a": 6.003, "b": 3.418, "c": 5.925, "beta": 108.74}, "sites": [["Pa", "1a", 0, 0, 0], ["Pu", "1e", 0.5, 0.5, 0], ["Pu", "1g", 0.5, 0, 0.5], ["Zr", "1f", 0, 0.5, 0.5], ["N", "2m", 0.2186, 0, 0.7325], ["N", "2n", 0.2214, 0.5, 0.2525]], "relaxed_in": "r²SCAN", "before_relaxation": {"source": "a calculated one from the Alexandria database", "space_group": "P2/m", "cell": {"a": 5.942, "b": 3.429, "c": 5.948, "beta": 109.13}, "sites": [["Pa", "1a", 0, 0, 0], ["Pu", "1e", 0.5, 0.5, 0], ["Pu", "1g", 0.5, 0, 0.5], ["Zr", "1f", 0, 0.5, 0.5], ["N", "2m", 0.2338, 0, 0.7389], ["N", "2n", 0.2359, 0.5, 0.2542]]}}, "notes_on_the_results": {"notes": ["Through its 6 N, Pa shares edges with 2 Pa, 6 Pu and 4 Zr, and corners with 6 Pu. Through its 6 N, Pu1 shares edges with 4 Pa, 6 Pu and 2 Zr, and corners with 6 Zr. Through its 6 N, Pu2 shares edges with 2 Pa, 6 Pu and 4 Zr, and corners with 6 Pa. Through its 6 N, Zr shares edges with 4 Pa, 6 Pu and 2 Zr, and corners with 6 Pu.", "The formation energy is relative to tetragonal Pa, distorted δ-Pu (not its usual form, antiferromagnetic in r²SCAN, unlike the real metal), ω-Zr (lower in r²SCAN than its usual form) and N₂ molecules."]}, "run_times": {"relaxation_and_ground_state": ["The learned potential PET-OMat, first guess at the structure, which DFT may not use (8 atoms): 11 s on 4 vCPUs (AMD EPYC).", "r²SCAN single point, 9 runs (8 atoms, spin-polarised): from 26 s (80 k-points) to 2.1 min (288 k-points, light settings) on 4 vCPUs (Intel Xeon), summing to 13 min.", "r²SCAN single point, 13 runs (spin-polarised): from 31 s (16 atoms, 144 k-points, light settings) to 4.3 min (16 atoms, 5×5×5 k-mesh, light settings) on 16 vCPUs (Intel Xeon), summing to 24 min.", "r²SCAN relaxation, 2 runs (spin-polarised): 2.9 min (8 atoms, 336 k-points, 8 steps) and 6.1 min (16 atoms, 168 k-points, 6 steps) on 16 vCPUs (Intel Xeon).", "r²SCAN single point with band energies (16 atoms, 384 k-points, bands at 270 k-points, spin-polarised): 3.4 min on 16 vCPUs (Intel Xeon).", "r²SCAN single point with density of states (16 atoms, 108 k-points, 864-point k-mesh for the density of states, spin-polarised): 2.3 min on 16 vCPUs (Intel Xeon).", "r²SCAN+SOC single point with density of states (16 atoms, 108 k-points, 864-point k-mesh for the density of states): 11 min on 16 vCPUs (Intel Xeon).", "Together these used 14 vCPU-hours."]}}